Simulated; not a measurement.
{"series": "O K edges: oxygen vacancies in amorphous Ga₂O₃", "what_changes": "the site", "about": "These values are gathered from the members' own records, and the series may have further members that aren't given here. A pair of members is compared in the methods that have both. The methods disagree on it if two put it in opposite orders, each by more than any stated margin, and it's otherwise too close to tell if one is within that margin. Signs are counted likewise. A percentage is null where the mean size is within the margin. Agreement between methods doesn't show that they're right.", "quantities": [{"quantity": "the edge of the most changed O within 4 Å at charge +2, in eV", "methods_and_checks": ["Plane-wave PAW DFT in VASP 6.6.1, with the potentials In_d, Ga_d_GW, Zn, O and H, at 450 eV, in a periodic amorphous cell of about 72 metal atoms, made self-consistent at the one k-point (¼, ¼, ¼). Each run begins with a rough one in PBEsol, which in a charged cell gives a BRMIX warning, as it starts from neutral atoms. Every run is a single point at a structure that r²SCAN relaxed in our DFT code, in a cell that a learned potential had quenched. A defect's structure is a minimum from a search about one site. It needn't be the lowest there, nor its charge the stable one. The cell has one defect for about 100 O, and a uniform background cancels any charge. Its O are matched to the perfect film's by the least movement, which also names any vacant site, and a distance from the defect is from the nearest of that site and its H. The O K edge is the absorption of X-rays by one O's 1s electron, in the dipole approximation, as the mean of three polarisations. The cell is made self-consistent, without spin, with a whole 1s electron or half of one taken from that O and from the cell, in the meta-GGA r²SCAN or LAK. With that density held, the empty levels are found at four special k-points. A line's energy is its level, plus the cost in total energy of the whole hole in the same functional, plus one constant for each method, which puts crystalline ZnO's highest peak at 537.6 eV, the median of seven published spectra, which span 1.1 eV. Lines are Gaussians, 1 eV wide at half height, and there are no vibrations or excitations of a second electron. Everything is for 528 to 548 eV. The edge is where the cross-section first reaches 0.25 Mb, the mean energy is weighted by it, and a peak is a maximum that stands out by 3% of the highest. An initial-state shift is the depth of r²SCAN's 1s level with no hole, less the mean in the perfect cell. For that, the levels of the half of the atoms that lie furthest from the defect are aligned with the perfect cell's. The O is the hydroxyl's, or at a vacancy the one within 4 Å whose level the vacancy changes most, up or down. It's compared with the O at the same site of the perfect film. A film's spectrum would be the mean over all its O. The initial-state shifts aren't corrected for the charged defect's periodic images or background. In, Ga and Zn count as bonded to O within 2.65, 2.35 and 2.5 Å, and to H within 2.45, 2.2 and 2.25, and H to O within 1.3. At three sites in r²SCAN with a whole hole, a 3×3×3 mesh in place of the four k-points changed the cross-section by 1% on average, and moved the edge and peaks by at most 0.1 eV, though a faint peak can come or go. No larger cell was tried, and no second code has repeated a spectrum. Six measured peaks of crystalline β-Ga₂O₃, In₂O₃ and Mg(OH)₂ were compared with our nearest ones. On the scale that we had fixed beforehand, from the highest peaks of ZnO and MgO, r²SCAN's with a whole hole were 1.0 eV off on average, or 30% of the peaks' spacing, which misses our bar of 15%. That matched different peaks of MgO, so after seeing the spectra we set the scale here on ZnO alone. On it the miss is 0.5 eV (15%) with a whole hole in either functional, which is no fresh test. Half a hole does as well on the oxides, but gives no separate first peak in the hydroxide. The heights weren't checked, and we found no measured spectrum of a film like these or of a defect."], "members": [{"member": "cell 1, site 107, O 76 (Ga3)", "r²SCAN, whole hole": 532.91, "r²SCAN, half a hole": 533.03, "LAK, whole hole": 532.82}, {"note": "Its form lies over another that a wider search found at its site.", "r²SCAN, whole hole": 532.73, "r²SCAN, half a hole": 532.92, "LAK, whole hole": 532.66}, {"member": "cell 1, site 178, O 157 (Ga3)", "r²SCAN, whole hole": 533.29, "r²SCAN, half a hole": 533.51, "LAK, whole hole": 533.18}, {"member": "cell 1, site 80, O 146 (Ga3)", "note": "Its form lies over another that a wider search found at its site.", "r²SCAN, whole hole": 532.79, "r²SCAN, half a hole": 532.89, "LAK, whole hole": 532.73}, {"member": "cell 1, site 80, from a later search, O 164 (Ga3)", "note": "Its form leaves a lasting rearrangement of the film.", "r²SCAN, whole hole": 532.71, "r²SCAN, half a hole": 532.75, "LAK, whole hole": 532.65}, {"member": "cell 2, site 103, O 169 (Ga3)", "note": "Its form lies over another that a wider search found at its site.", "r²SCAN, whole hole": 533.09, "r²SCAN, half a hole": 533.19}, {"member": "cell 2, site 103, from a later search, O 169 (Ga3)", "r²SCAN, whole hole": 533.21, "r²SCAN, half a hole": 533.33, "LAK, whole hole": 533.2}, {"r²SCAN, whole hole": 532.57, "r²SCAN, half a hole": 532.54}, {"member": "cell 2, site 148, O 150 (Ga3)", "r²SCAN, whole hole": 532.56, "r²SCAN, half a hole": 532.55, "LAK, whole hole": 532.4}, {"r²SCAN, whole hole": 532.56, "r²SCAN, half a hole": 532.62, "LAK, whole hole": 532.45}, {"note": "Its form leaves a lasting rearrangement of the film.", "r²SCAN, whole hole": 533.01, "r²SCAN, half a hole": 533.03, "LAK, whole hole": 532.96}, {"member": "cell 3, site 144, O 159 (Ga3)", "note": "Its form leaves a lasting rearrangement of the film. Its form lies over another that a wider search found at its site. Its form relaxes to another structure in HSE06.", "r²SCAN, half a hole": 532.28, "LAK, whole hole": 532.08}, {"member": "cell 3, site 144, from a later search, O 130 (Ga3)", "note": "Its form leaves a lasting rearrangement of the film.", "r²SCAN, whole hole": 533.03, "r²SCAN, half a hole": 533.26, "LAK, whole hole": 532.98}, {"member": "cell 3, site 148, O 72 (Ga3)", "note": "Its form leaves a lasting rearrangement of the film.", "r²SCAN, whole hole": 532.93, "r²SCAN, half a hole": 532.86, "LAK, whole hole": 532.88}, {"member": "cell 3, site 165, O 78 (Ga3)", "r²SCAN, whole hole": 533.03, "LAK, whole hole": 532.96}, {"note": "Its form leaves a lasting rearrangement of the film. Its form lies over another that a wider search found at its site.", "r²SCAN, whole hole": 532.82, "r²SCAN, half a hole": 533.0, "LAK, whole hole": 532.74}, {"note": "Its form leaves a lasting rearrangement of the film. Its form relaxes to another structure in HSE06."}, {"member": "cell 4, site 168, O 101 (Ga3)", "note": "Its form leaves a lasting rearrangement of the film.", "r²SCAN, whole hole": 532.88, "r²SCAN, half a hole": 533.01, "LAK, whole hole": 532.87}, {"note": "Its form leaves a lasting rearrangement of the film.", "r²SCAN, whole hole": 532.2, "r²SCAN, half a hole": 532.07, "LAK, whole hole": 532.1}, {"member": "cell 4, site 93, O 99 (Ga3)", "r²SCAN, whole hole": 532.69, "r²SCAN, half a hole": 532.8, "LAK, whole hole": 532.6}, {"LAK, whole hole": 532.59}, {"note": "Its form lies over another that a wider search found at its site.", "r²SCAN, whole hole": 531.99, "r²SCAN, half a hole": 532.26, "LAK, whole hole": 531.83}, {"note": "Its form lies over another that a wider search found at its site."}, {"member": "cell 5, site 136, O 88 (Ga3)", "r²SCAN, whole hole": 532.81, "r²SCAN, half a hole": 532.84, "LAK, whole hole": 532.73}, {"member": "cell 5, site 165, O 80 (Ga3)", "r²SCAN, whole hole": 532.88, "r²SCAN, half a hole": 532.84}, {"member": "cell 6, site 102, O 173 (Ga3)", "r²SCAN, whole hole": 532.97, "r²SCAN, half a hole": 533.01, "LAK, whole hole": 532.92}, {"note": "Its form lies over another that a wider search found at its site.", "r²SCAN, whole hole": 532.18, "r²SCAN, half a hole": 532.2, "LAK, whole hole": 532.14}, {"note": "Its form leaves a lasting rearrangement of the film. Its form lies over another that a wider search found at its site."}, {"member": "cell 6, site 126, O 118 (Ga3)", "r²SCAN, whole hole": 532.6, "r²SCAN, half a hole": 532.51, "LAK, whole hole": 532.5}, {"member": "cell 6, site 144, O 113 (Ga3)", "note": "Its form leaves a lasting rearrangement of the film. Its form lies over another that a wider search found at its site.", "r²SCAN, whole hole": 532.52, "r²SCAN, half a hole": 532.5, "LAK, whole hole": 532.46}, {"member": "cell 6, site 144, from a later search, O 113 (Ga2)", "r²SCAN, whole hole": 531.35, "r²SCAN, half a hole": 531.27, "LAK, whole hole": 531.31}, {"member": "cell 7, site 131, O 159 (Ga4)", "note": "Its form leaves a lasting rearrangement of the film.", "r²SCAN, whole hole": 532.33, "r²SCAN, half a hole": 532.33, "LAK, whole hole": 532.21}, {"member": "cell 7, site 166, O 126 (Ga2)", "note": "Its form leaves a lasting rearrangement of the film.", "r²SCAN, whole hole": 530.46, "r²SCAN, half a hole": 530.69, "LAK, whole hole": 530.34}, {"note": "Its form leaves a lasting rearrangement of the film."}, {"note": "Its form leaves a lasting rearrangement of the film.", "r²SCAN, whole hole": 533.46, "r²SCAN, half a hole": 533.62, "LAK, whole hole": 533.39}, {"member": "cell 8, site 121, O 78 (Ga3)", "r²SCAN, whole hole": 532.62, "r²SCAN, half a hole": 532.73, "LAK, whole hole": 532.52}, {"member": "cell 8, site 129, O 79 (Ga3)", "r²SCAN, whole hole": 533.01, "r²SCAN, half a hole": 533.1, "LAK, whole hole": 532.85}, {"member": "cell 8, site 156, O 151 (Ga3)", "r²SCAN, half a hole": 532.14, "LAK, whole hole": 531.99}, {"member": "cell 8, site 83, O 100 (Ga3)", "r²SCAN, whole hole": 532.02, "r²SCAN, half a hole": 532.1, "LAK, whole hole": 531.92}]}, {"quantity": "the mean energy of the most changed O within 4 Å at charge +2, in eV", "methods_and_checks": ["Plane-wave PAW DFT in VASP 6.6.1, with the potentials In_d, Ga_d_GW, Zn, O and H, at 450 eV, in a periodic amorphous cell of about 72 metal atoms, made self-consistent at the one k-point (¼, ¼, ¼). Each run begins with a rough one in PBEsol, which in a charged cell gives a BRMIX warning, as it starts from neutral atoms. Every run is a single point at a structure that r²SCAN relaxed in our DFT code, in a cell that a learned potential had quenched. A defect's structure is a minimum from a search about one site. It needn't be the lowest there, nor its charge the stable one. The cell has one defect for about 100 O, and a uniform background cancels any charge. Its O are matched to the perfect film's by the least movement, which also names any vacant site, and a distance from the defect is from the nearest of that site and its H. The O K edge is the absorption of X-rays by one O's 1s electron, in the dipole approximation, as the mean of three polarisations. The cell is made self-consistent, without spin, with a whole 1s electron or half of one taken from that O and from the cell, in the meta-GGA r²SCAN or LAK. With that density held, the empty levels are found at four special k-points. A line's energy is its level, plus the cost in total energy of the whole hole in the same functional, plus one constant for each method, which puts crystalline ZnO's highest peak at 537.6 eV, the median of seven published spectra, which span 1.1 eV. Lines are Gaussians, 1 eV wide at half height, and there are no vibrations or excitations of a second electron. Everything is for 528 to 548 eV. The edge is where the cross-section first reaches 0.25 Mb, the mean energy is weighted by it, and a peak is a maximum that stands out by 3% of the highest. An initial-state shift is the depth of r²SCAN's 1s level with no hole, less the mean in the perfect cell. For that, the levels of the half of the atoms that lie furthest from the defect are aligned with the perfect cell's. The O is the hydroxyl's, or at a vacancy the one within 4 Å whose level the vacancy changes most, up or down. It's compared with the O at the same site of the perfect film. A film's spectrum would be the mean over all its O. The initial-state shifts aren't corrected for the charged defect's periodic images or background. In, Ga and Zn count as bonded to O within 2.65, 2.35 and 2.5 Å, and to H within 2.45, 2.2 and 2.25, and H to O within 1.3. At three sites in r²SCAN with a whole hole, a 3×3×3 mesh in place of the four k-points changed the cross-section by 1% on average, and moved the edge and peaks by at most 0.1 eV, though a faint peak can come or go. No larger cell was tried, and no second code has repeated a spectrum. Six measured peaks of crystalline β-Ga₂O₃, In₂O₃ and Mg(OH)₂ were compared with our nearest ones. On the scale that we had fixed beforehand, from the highest peaks of ZnO and MgO, r²SCAN's with a whole hole were 1.0 eV off on average, or 30% of the peaks' spacing, which misses our bar of 15%. That matched different peaks of MgO, so after seeing the spectra we set the scale here on ZnO alone. On it the miss is 0.5 eV (15%) with a whole hole in either functional, which is no fresh test. Half a hole does as well on the oxides, but gives no separate first peak in the hydroxide. The heights weren't checked, and we found no measured spectrum of a film like these or of a defect."], "members": [{"member": "cell 1, site 107, O 76 (Ga3)", "r²SCAN, half a hole": 539.41, "LAK, whole hole": 538.99}, {"note": "Its form lies over another that a wider search found at its site.", "r²SCAN, whole hole": 538.94, "r²SCAN, half a hole": 539.34, "LAK, whole hole": 538.88}, {"member": "cell 1, site 178, O 157 (Ga3)", "r²SCAN, whole hole": 538.93, "r²SCAN, half a hole": 539.57, "LAK, whole hole": 538.86}, {"member": "cell 1, site 80, O 146 (Ga3)", "note": "Its form lies over another that a wider search found at its site.", "r²SCAN, whole hole": 538.66, "r²SCAN, half a hole": 539.11, "LAK, whole hole": 538.6}, {"member": "cell 1, site 80, from a later search, O 164 (Ga3)", "note": "Its form leaves a lasting rearrangement of the film.", "r²SCAN, whole hole": 538.67, "r²SCAN, half a hole": 539.06, "LAK, whole hole": 538.65}, {"member": "cell 2, site 103, O 169 (Ga3)", "note": "Its form lies over another that a wider search found at its site.", "r²SCAN, half a hole": 539.44, "LAK, whole hole": 538.97}, {"member": "cell 2, site 103, from a later search, O 169 (Ga3)", "r²SCAN, whole hole": 538.96, "r²SCAN, half a hole": 539.44, "LAK, whole hole": 538.93}, {"r²SCAN, whole hole": 538.48, "r²SCAN, half a hole": 538.92}, {"member": "cell 2, site 148, O 150 (Ga3)", "r²SCAN, whole hole": 538.71, "r²SCAN, half a hole": 539.11, "LAK, whole hole": 538.67}, {"r²SCAN, whole hole": 538.7, "r²SCAN, half a hole": 539.1, "LAK, whole hole": 538.66}, {"note": "Its form leaves a lasting rearrangement of the film.", "r²SCAN, whole hole": 538.64, "r²SCAN, half a hole": 539.12, "LAK, whole hole": 538.6}, {"member": "cell 3, site 144, O 159 (Ga3)", "note": "Its form leaves a lasting rearrangement of the film. Its form lies over another that a wider search found at its site. Its form relaxes to another structure in HSE06.", "r²SCAN, whole hole": 538.98, "r²SCAN, half a hole": 539.26, "LAK, whole hole": 538.92}, {"member": "cell 3, site 144, from a later search, O 130 (Ga3)", "note": "Its form leaves a lasting rearrangement of the film.", "r²SCAN, half a hole": 539.34, "LAK, whole hole": 538.89}, {"member": "cell 3, site 148, O 72 (Ga3)", "note": "Its form leaves a lasting rearrangement of the film.", "r²SCAN, whole hole": 539.14, "r²SCAN, half a hole": 539.62, "LAK, whole hole": 539.11}, {"member": "cell 3, site 165, O 78 (Ga3)", "r²SCAN, whole hole": 538.7, "r²SCAN, half a hole": 539.14, "LAK, whole hole": 538.64}, {"note": "Its form leaves a lasting rearrangement of the film. Its form lies over another that a wider search found at its site.", "r²SCAN, whole hole": 539.1, "r²SCAN, half a hole": 539.47, "LAK, whole hole": 539.07}, {"note": "Its form leaves a lasting rearrangement of the film. Its form relaxes to another structure in HSE06."}, {"member": "cell 4, site 168, O 101 (Ga3)", "note": "Its form leaves a lasting rearrangement of the film.", "r²SCAN, whole hole": 538.87, "r²SCAN, half a hole": 539.34, "LAK, whole hole": 538.82}, {"note": "Its form leaves a lasting rearrangement of the film.", "r²SCAN, whole hole": 538.92, "r²SCAN, half a hole": 539.28}, {"member": "cell 4, site 93, O 99 (Ga3)", "r²SCAN, whole hole": 538.69, "r²SCAN, half a hole": 539.16, "LAK, whole hole": 538.67}, {"r²SCAN, whole hole": 538.76, "r²SCAN, half a hole": 539.11, "LAK, whole hole": 538.75}, {"note": "Its form lies over another that a wider search found at its site.", "r²SCAN, whole hole": 538.81, "r²SCAN, half a hole": 539.18, "LAK, whole hole": 538.78}, {"note": "Its form lies over another that a wider search found at its site."}, {"member": "cell 5, site 136, O 88 (Ga3)", "r²SCAN, whole hole": 538.48, "r²SCAN, half a hole": 538.88, "LAK, whole hole": 538.45}, {"member": "cell 5, site 165, O 80 (Ga3)", "r²SCAN, whole hole": 538.94, "r²SCAN, half a hole": 539.4, "LAK, whole hole": 538.94}, {"member": "cell 6, site 102, O 173 (Ga3)", "r²SCAN, whole hole": 538.62, "LAK, whole hole": 538.59}, {"note": "Its form lies over another that a wider search found at its site.", "r²SCAN, whole hole": 538.64, "r²SCAN, half a hole": 539.13, "LAK, whole hole": 538.6}, {"note": "Its form leaves a lasting rearrangement of the film. Its form lies over another that a wider search found at its site."}, {"member": "cell 6, site 126, O 118 (Ga3)", "r²SCAN, whole hole": 538.76, "r²SCAN, half a hole": 539.19}, {"member": "cell 6, site 144, O 113 (Ga3)", "note": "Its form leaves a lasting rearrangement of the film. Its form lies over another that a wider search found at its site.", "r²SCAN, whole hole": 538.4, "r²SCAN, half a hole": 538.84, "LAK, whole hole": 538.36}, {"member": "cell 6, site 144, from a later search, O 113 (Ga2)", "r²SCAN, half a hole": 539.14, "LAK, whole hole": 538.65}, {"member": "cell 7, site 131, O 159 (Ga4)", "note": "Its form leaves a lasting rearrangement of the film.", "r²SCAN, whole hole": 538.49, "r²SCAN, half a hole": 538.9}, {"member": "cell 7, site 166, O 126 (Ga2)", "note": "Its form leaves a lasting rearrangement of the film.", "r²SCAN, whole hole": 538.41, "r²SCAN, half a hole": 538.78, "LAK, whole hole": 538.35}, {"note": "Its form leaves a lasting rearrangement of the film."}, {"note": "Its form leaves a lasting rearrangement of the film.", "r²SCAN, whole hole": 538.98, "r²SCAN, half a hole": 539.53, "LAK, whole hole": 538.93}, {"member": "cell 8, site 121, O 78 (Ga3)", "r²SCAN, whole hole": 538.87, "r²SCAN, half a hole": 539.27, "LAK, whole hole": 538.83}, {"member": "cell 8, site 129, O 79 (Ga3)", "r²SCAN, half a hole": 539.27, "LAK, whole hole": 538.66}, {"member": "cell 8, site 156, O 151 (Ga3)", "r²SCAN, whole hole": 538.88, "r²SCAN, half a hole": 539.34, "LAK, whole hole": 538.89}, {"member": "cell 8, site 83, O 100 (Ga3)", "r²SCAN, whole hole": 538.55, "LAK, whole hole": 538.49}]}, {"quantity": "the change from the perfect film in the edge of the most changed O within 4 Å at charge +2, in eV", "methods_and_checks": ["Plane-wave PAW DFT in VASP 6.6.1, with the potentials In_d, Ga_d_GW, Zn, O and H, at 450 eV, in a periodic amorphous cell of about 72 metal atoms, made self-consistent at the one k-point (¼, ¼, ¼). Each run begins with a rough one in PBEsol, which in a charged cell gives a BRMIX warning, as it starts from neutral atoms. Every run is a single point at a structure that r²SCAN relaxed in our DFT code, in a cell that a learned potential had quenched. A defect's structure is a minimum from a search about one site. It needn't be the lowest there, nor its charge the stable one. The cell has one defect for about 100 O, and a uniform background cancels any charge. Its O are matched to the perfect film's by the least movement, which also names any vacant site, and a distance from the defect is from the nearest of that site and its H. The O K edge is the absorption of X-rays by one O's 1s electron, in the dipole approximation, as the mean of three polarisations. The cell is made self-consistent, without spin, with a whole 1s electron or half of one taken from that O and from the cell, in the meta-GGA r²SCAN or LAK. With that density held, the empty levels are found at four special k-points. A line's energy is its level, plus the cost in total energy of the whole hole in the same functional, plus one constant for each method, which puts crystalline ZnO's highest peak at 537.6 eV, the median of seven published spectra, which span 1.1 eV. Lines are Gaussians, 1 eV wide at half height, and there are no vibrations or excitations of a second electron. Everything is for 528 to 548 eV. The edge is where the cross-section first reaches 0.25 Mb, the mean energy is weighted by it, and a peak is a maximum that stands out by 3% of the highest. An initial-state shift is the depth of r²SCAN's 1s level with no hole, less the mean in the perfect cell. For that, the levels of the half of the atoms that lie furthest from the defect are aligned with the perfect cell's. The O is the hydroxyl's, or at a vacancy the one within 4 Å whose level the vacancy changes most, up or down. It's compared with the O at the same site of the perfect film. A film's spectrum would be the mean over all its O. The initial-state shifts aren't corrected for the charged defect's periodic images or background. In, Ga and Zn count as bonded to O within 2.65, 2.35 and 2.5 Å, and to H within 2.45, 2.2 and 2.25, and H to O within 1.3. At three sites in r²SCAN with a whole hole, a 3×3×3 mesh in place of the four k-points changed the cross-section by 1% on average, and moved the edge and peaks by at most 0.1 eV, though a faint peak can come or go. No larger cell was tried, and no second code has repeated a spectrum. Six measured peaks of crystalline β-Ga₂O₃, In₂O₃ and Mg(OH)₂ were compared with our nearest ones. On the scale that we had fixed beforehand, from the highest peaks of ZnO and MgO, r²SCAN's with a whole hole were 1.0 eV off on average, or 30% of the peaks' spacing, which misses our bar of 15%. That matched different peaks of MgO, so after seeing the spectra we set the scale here on ZnO alone. On it the miss is 0.5 eV (15%) with a whole hole in either functional, which is no fresh test. Half a hole does as well on the oxides, but gives no separate first peak in the hydroxide. The heights weren't checked, and we found no measured spectrum of a film like these or of a defect."], "members": [{"member": "cell 1, site 107, O 76 (Ga3)"}, {"note": "Its form lies over another that a wider search found at its site."}, {"member": "cell 1, site 178, O 157 (Ga3)", "r²SCAN, whole hole": -0.15, "r²SCAN, half a hole": -0.26, "LAK, whole hole": -0.27}, {"member": "cell 1, site 80, O 146 (Ga3)", "note": "Its form lies over another that a wider search found at its site.", "r²SCAN, half a hole": -0.33, "LAK, whole hole": -0.44}, {"member": "cell 1, site 80, from a later search, O 164 (Ga3)", "note": "Its form leaves a lasting rearrangement of the film.", "r²SCAN, whole hole": 0.25, "r²SCAN, half a hole": 0.25, "LAK, whole hole": 0.22}, {"member": "cell 2, site 103, O 169 (Ga3)", "note": "Its form lies over another that a wider search found at its site.", "r²SCAN, half a hole": 0.32, "LAK, whole hole": 0.36}, {"member": "cell 2, site 103, from a later search, O 169 (Ga3)"}, {"r²SCAN, whole hole": 0.09, "r²SCAN, half a hole": -0.08, "LAK, whole hole": 0.1}, {"member": "cell 2, site 148, O 150 (Ga3)", "r²SCAN, whole hole": -0.09, "r²SCAN, half a hole": -0.14, "LAK, whole hole": -0.17}, {"r²SCAN, whole hole": 0.6, "LAK, whole hole": 0.6}, {"note": "Its form leaves a lasting rearrangement of the film.", "r²SCAN, whole hole": 0.34, "r²SCAN, half a hole": 0.3, "LAK, whole hole": 0.34}, {"member": "cell 3, site 144, O 159 (Ga3)", "note": "Its form leaves a lasting rearrangement of the film. Its form lies over another that a wider search found at its site. Its form relaxes to another structure in HSE06.", "r²SCAN, whole hole": -0.05, "r²SCAN, half a hole": 0.0, "LAK, whole hole": -0.04}, {"member": "cell 3, site 144, from a later search, O 130 (Ga3)", "note": "Its form leaves a lasting rearrangement of the film.", "r²SCAN, whole hole": 0.72, "r²SCAN, half a hole": 0.84, "LAK, whole hole": 0.75}, {"member": "cell 3, site 148, O 72 (Ga3)", "note": "Its form leaves a lasting rearrangement of the film.", "r²SCAN, whole hole": -0.31, "r²SCAN, half a hole": -0.35, "LAK, whole hole": -0.32}, {"member": "cell 3, site 165, O 78 (Ga3)", "r²SCAN, whole hole": 0.5}, {"note": "Its form leaves a lasting rearrangement of the film. Its form lies over another that a wider search found at its site.", "r²SCAN, whole hole": 0.65, "r²SCAN, half a hole": 0.62, "LAK, whole hole": 0.62}, {"note": "Its form leaves a lasting rearrangement of the film. Its form relaxes to another structure in HSE06."}, {"member": "cell 4, site 168, O 101 (Ga3)", "note": "Its form leaves a lasting rearrangement of the film.", "r²SCAN, whole hole": -0.01, "r²SCAN, half a hole": 0.01, "LAK, whole hole": 0.02}, {"note": "Its form leaves a lasting rearrangement of the film.", "r²SCAN, whole hole": -0.06, "r²SCAN, half a hole": -0.18, "LAK, whole hole": -0.12}, {"member": "cell 4, site 93, O 99 (Ga3)", "r²SCAN, whole hole": 0.27, "r²SCAN, half a hole": 0.2, "LAK, whole hole": 0.23}, {"r²SCAN, whole hole": 0.11, "r²SCAN, half a hole": -0.02, "LAK, whole hole": 0.04}, {"note": "Its form lies over another that a wider search found at its site.", "r²SCAN, whole hole": -0.5, "LAK, whole hole": -0.64}, {"note": "Its form lies over another that a wider search found at its site."}, {"member": "cell 5, site 136, O 88 (Ga3)", "r²SCAN, whole hole": 0.33, "r²SCAN, half a hole": 0.34, "LAK, whole hole": 0.27}, {"member": "cell 5, site 165, O 80 (Ga3)", "r²SCAN, whole hole": -0.16, "LAK, whole hole": -0.19}, {"member": "cell 6, site 102, O 173 (Ga3)", "r²SCAN, whole hole": -0.06, "r²SCAN, half a hole": -0.21, "LAK, whole hole": -0.13}, {"note": "Its form lies over another that a wider search found at its site.", "r²SCAN, whole hole": 0.35, "r²SCAN, half a hole": 0.32, "LAK, whole hole": 0.32}, {"note": "Its form leaves a lasting rearrangement of the film. Its form lies over another that a wider search found at its site."}, {"member": "cell 6, site 126, O 118 (Ga3)", "r²SCAN, whole hole": 0.2, "r²SCAN, half a hole": -0.04, "LAK, whole hole": 0.15}, {"member": "cell 6, site 144, O 113 (Ga3)", "note": "Its form leaves a lasting rearrangement of the film. Its form lies over another that a wider search found at its site.", "r²SCAN, half a hole": 0.4}, {"member": "cell 6, site 144, from a later search, O 113 (Ga2)", "r²SCAN, whole hole": -0.73, "r²SCAN, half a hole": -0.82, "LAK, whole hole": -0.68}, {"member": "cell 7, site 131, O 159 (Ga4)", "note": "Its form leaves a lasting rearrangement of the film.", "r²SCAN, whole hole": -0.71, "r²SCAN, half a hole": -0.79, "LAK, whole hole": -0.8}, {"member": "cell 7, site 166, O 126 (Ga2)", "note": "Its form leaves a lasting rearrangement of the film.", "r²SCAN, whole hole": -2.52, "r²SCAN, half a hole": -2.34, "LAK, whole hole": -2.58}, {"note": "Its form leaves a lasting rearrangement of the film."}, {"note": "Its form leaves a lasting rearrangement of the film.", "r²SCAN, whole hole": 0.27, "r²SCAN, half a hole": 0.26, "LAK, whole hole": 0.27}, {"member": "cell 8, site 121, O 78 (Ga3)", "r²SCAN, whole hole": 0.57, "r²SCAN, half a hole": 0.33, "LAK, whole hole": 0.57}, {"member": "cell 8, site 129, O 79 (Ga3)"}, {"member": "cell 8, site 156, O 151 (Ga3)", "r²SCAN, whole hole": -0.97, "LAK, whole hole": -1.0}, {"member": "cell 8, site 83, O 100 (Ga3)", "r²SCAN, whole hole": -0.72, "r²SCAN, half a hole": -0.77, "LAK, whole hole": -0.72}]}, {"quantity": "the change from the perfect film in the mean energy of the most changed O within 4 Å at charge +2, in eV", "methods_and_checks": ["Plane-wave PAW DFT in VASP 6.6.1, with the potentials In_d, Ga_d_GW, Zn, O and H, at 450 eV, in a periodic amorphous cell of about 72 metal atoms, made self-consistent at the one k-point (¼, ¼, ¼). Each run begins with a rough one in PBEsol, which in a charged cell gives a BRMIX warning, as it starts from neutral atoms. Every run is a single point at a structure that r²SCAN relaxed in our DFT code, in a cell that a learned potential had quenched. A defect's structure is a minimum from a search about one site. It needn't be the lowest there, nor its charge the stable one. The cell has one defect for about 100 O, and a uniform background cancels any charge. Its O are matched to the perfect film's by the least movement, which also names any vacant site, and a distance from the defect is from the nearest of that site and its H. The O K edge is the absorption of X-rays by one O's 1s electron, in the dipole approximation, as the mean of three polarisations. The cell is made self-consistent, without spin, with a whole 1s electron or half of one taken from that O and from the cell, in the meta-GGA r²SCAN or LAK. With that density held, the empty levels are found at four special k-points. A line's energy is its level, plus the cost in total energy of the whole hole in the same functional, plus one constant for each method, which puts crystalline ZnO's highest peak at 537.6 eV, the median of seven published spectra, which span 1.1 eV. Lines are Gaussians, 1 eV wide at half height, and there are no vibrations or excitations of a second electron. Everything is for 528 to 548 eV. The edge is where the cross-section first reaches 0.25 Mb, the mean energy is weighted by it, and a peak is a maximum that stands out by 3% of the highest. An initial-state shift is the depth of r²SCAN's 1s level with no hole, less the mean in the perfect cell. For that, the levels of the half of the atoms that lie furthest from the defect are aligned with the perfect cell's. The O is the hydroxyl's, or at a vacancy the one within 4 Å whose level the vacancy changes most, up or down. It's compared with the O at the same site of the perfect film. A film's spectrum would be the mean over all its O. The initial-state shifts aren't corrected for the charged defect's periodic images or background. In, Ga and Zn count as bonded to O within 2.65, 2.35 and 2.5 Å, and to H within 2.45, 2.2 and 2.25, and H to O within 1.3. At three sites in r²SCAN with a whole hole, a 3×3×3 mesh in place of the four k-points changed the cross-section by 1% on average, and moved the edge and peaks by at most 0.1 eV, though a faint peak can come or go. No larger cell was tried, and no second code has repeated a spectrum. Six measured peaks of crystalline β-Ga₂O₃, In₂O₃ and Mg(OH)₂ were compared with our nearest ones. On the scale that we had fixed beforehand, from the highest peaks of ZnO and MgO, r²SCAN's with a whole hole were 1.0 eV off on average, or 30% of the peaks' spacing, which misses our bar of 15%. That matched different peaks of MgO, so after seeing the spectra we set the scale here on ZnO alone. On it the miss is 0.5 eV (15%) with a whole hole in either functional, which is no fresh test. Half a hole does as well on the oxides, but gives no separate first peak in the hydroxide. The heights weren't checked, and we found no measured spectrum of a film like these or of a defect."], "members": [{"member": "cell 1, site 107, O 76 (Ga3)", "r²SCAN, whole hole": -0.36}, {"note": "Its form lies over another that a wider search found at its site.", "r²SCAN, whole hole": -0.35, "r²SCAN, half a hole": -0.4, "LAK, whole hole": -0.35}, {"member": "cell 1, site 178, O 157 (Ga3)", "r²SCAN, whole hole": -0.03, "r²SCAN, half a hole": -0.08, "LAK, whole hole": -0.04}, {"member": "cell 1, site 80, O 146 (Ga3)", "note": "Its form lies over another that a wider search found at its site.", "r²SCAN, whole hole": -0.32, "r²SCAN, half a hole": -0.35, "LAK, whole hole": -0.33}, {"member": "cell 1, site 80, from a later search, O 164 (Ga3)", "note": "Its form leaves a lasting rearrangement of the film.", "r²SCAN, whole hole": -0.13, "r²SCAN, half a hole": -0.1, "LAK, whole hole": -0.15}, {"member": "cell 2, site 103, O 169 (Ga3)", "note": "Its form lies over another that a wider search found at its site.", "r²SCAN, whole hole": 0.32, "r²SCAN, half a hole": 0.27}, {"member": "cell 2, site 103, from a later search, O 169 (Ga3)", "r²SCAN, whole hole": 0.28, "r²SCAN, half a hole": 0.27, "LAK, whole hole": 0.25}, {"r²SCAN, half a hole": -0.5, "LAK, whole hole": -0.54}, {"member": "cell 2, site 148, O 150 (Ga3)", "r²SCAN, whole hole": -0.23}, {"r²SCAN, whole hole": -0.17, "r²SCAN, half a hole": -0.07, "LAK, whole hole": -0.16}, {"note": "Its form leaves a lasting rearrangement of the film.", "r²SCAN, whole hole": -0.47, "LAK, whole hole": -0.47}, {"member": "cell 3, site 144, O 159 (Ga3)", "note": "Its form leaves a lasting rearrangement of the film. Its form lies over another that a wider search found at its site. Its form relaxes to another structure in HSE06.", "r²SCAN, whole hole": 0.14, "r²SCAN, half a hole": 0.03, "LAK, whole hole": 0.14}, {"member": "cell 3, site 144, from a later search, O 130 (Ga3)", "note": "Its form leaves a lasting rearrangement of the film.", "r²SCAN, whole hole": -0.32, "r²SCAN, half a hole": -0.28, "LAK, whole hole": -0.31}, {"member": "cell 3, site 148, O 72 (Ga3)", "note": "Its form leaves a lasting rearrangement of the film.", "r²SCAN, whole hole": 0.16, "r²SCAN, half a hole": 0.25, "LAK, whole hole": 0.13}, {"member": "cell 3, site 165, O 78 (Ga3)", "r²SCAN, whole hole": 0.13, "r²SCAN, half a hole": 0.16, "LAK, whole hole": 0.11}, {"note": "Its form leaves a lasting rearrangement of the film. Its form lies over another that a wider search found at its site.", "r²SCAN, whole hole": 0.55, "r²SCAN, half a hole": 0.65}, {"note": "Its form leaves a lasting rearrangement of the film. Its form relaxes to another structure in HSE06."}, {"member": "cell 4, site 168, O 101 (Ga3)", "note": "Its form leaves a lasting rearrangement of the film.", "r²SCAN, whole hole": -0.5, "r²SCAN, half a hole": -0.47}, {"note": "Its form leaves a lasting rearrangement of the film.", "r²SCAN, whole hole": -0.11, "r²SCAN, half a hole": -0.16, "LAK, whole hole": -0.13}, {"member": "cell 4, site 93, O 99 (Ga3)", "r²SCAN, whole hole": -0.04, "r²SCAN, half a hole": -0.08, "LAK, whole hole": -0.05}, {"r²SCAN, whole hole": -0.14, "LAK, whole hole": -0.17}, {"note": "Its form lies over another that a wider search found at its site.", "r²SCAN, whole hole": -0.26, "r²SCAN, half a hole": -0.3}, {"note": "Its form lies over another that a wider search found at its site."}, {"member": "cell 5, site 136, O 88 (Ga3)", "r²SCAN, whole hole": 0.03, "r²SCAN, half a hole": 0.04, "LAK, whole hole": 0.01}, {"member": "cell 5, site 165, O 80 (Ga3)", "r²SCAN, whole hole": -0.26, "r²SCAN, half a hole": -0.34, "LAK, whole hole": -0.26}, {"member": "cell 6, site 102, O 173 (Ga3)", "r²SCAN, whole hole": -0.13, "r²SCAN, half a hole": -0.28, "LAK, whole hole": -0.16}, {"note": "Its form lies over another that a wider search found at its site.", "r²SCAN, whole hole": 0.08, "r²SCAN, half a hole": 0.16, "LAK, whole hole": 0.09}, {"note": "Its form leaves a lasting rearrangement of the film. Its form lies over another that a wider search found at its site."}, {"member": "cell 6, site 126, O 118 (Ga3)", "r²SCAN, whole hole": -0.12, "r²SCAN, half a hole": -0.08, "LAK, whole hole": -0.19}, {"member": "cell 6, site 144, O 113 (Ga3)", "note": "Its form leaves a lasting rearrangement of the film. Its form lies over another that a wider search found at its site."}, {"member": "cell 6, site 144, from a later search, O 113 (Ga2)", "r²SCAN, whole hole": -0.09, "r²SCAN, half a hole": -0.11, "LAK, whole hole": -0.12}, {"member": "cell 7, site 131, O 159 (Ga4)", "note": "Its form leaves a lasting rearrangement of the film.", "r²SCAN, whole hole": -1.09, "r²SCAN, half a hole": -1.09, "LAK, whole hole": -1.1}, {"member": "cell 7, site 166, O 126 (Ga2)", "note": "Its form leaves a lasting rearrangement of the film.", "r²SCAN, half a hole": -0.62, "LAK, whole hole": -0.47}, {"note": "Its form leaves a lasting rearrangement of the film."}, {"note": "Its form leaves a lasting rearrangement of the film.", "r²SCAN, whole hole": -0.23, "r²SCAN, half a hole": -0.21, "LAK, whole hole": -0.26}, {"member": "cell 8, site 121, O 78 (Ga3)", "r²SCAN, whole hole": -0.07, "r²SCAN, half a hole": -0.08, "LAK, whole hole": -0.08}, {"member": "cell 8, site 129, O 79 (Ga3)", "LAK, whole hole": -0.32}, {"member": "cell 8, site 156, O 151 (Ga3)", "r²SCAN, whole hole": -0.03, "r²SCAN, half a hole": -0.02, "LAK, whole hole": -0.03}, {"member": "cell 8, site 83, O 100 (Ga3)", "r²SCAN, whole hole": -0.4}]}, {"quantity": "the edge of the most changed O within 4 Å at charge 0, in eV", "methods_and_checks": ["Plane-wave PAW DFT in VASP 6.6.1, with the potentials In_d, Ga_d_GW, Zn, O and H, at 450 eV, in a periodic amorphous cell of about 72 metal atoms, made self-consistent at the one k-point (¼, ¼, ¼). Each run begins with a rough one in PBEsol, which in a charged cell gives a BRMIX warning, as it starts from neutral atoms. Every run is a single point at a structure that r²SCAN relaxed in our DFT code, in a cell that a learned potential had quenched. A defect's structure is a minimum from a search about one site. It needn't be the lowest there, nor its charge the stable one. The cell has one defect for about 100 O, and a uniform background cancels any charge. Its O are matched to the perfect film's by the least movement, which also names any vacant site, and a distance from the defect is from the nearest of that site and its H. The O K edge is the absorption of X-rays by one O's 1s electron, in the dipole approximation, as the mean of three polarisations. The cell is made self-consistent, without spin, with a whole 1s electron or half of one taken from that O and from the cell, in the meta-GGA r²SCAN or LAK. With that density held, the empty levels are found at four special k-points. A line's energy is its level, plus the cost in total energy of the whole hole in the same functional, plus one constant for each method, which puts crystalline ZnO's highest peak at 537.6 eV, the median of seven published spectra, which span 1.1 eV. Lines are Gaussians, 1 eV wide at half height, and there are no vibrations or excitations of a second electron. Everything is for 528 to 548 eV. The edge is where the cross-section first reaches 0.25 Mb, the mean energy is weighted by it, and a peak is a maximum that stands out by 3% of the highest. An initial-state shift is the depth of r²SCAN's 1s level with no hole, less the mean in the perfect cell. For that, the levels of the half of the atoms that lie furthest from the defect are aligned with the perfect cell's. The O is the hydroxyl's, or at a vacancy the one within 4 Å whose level the vacancy changes most, up or down. It's compared with the O at the same site of the perfect film. A film's spectrum would be the mean over all its O. In, Ga and Zn count as bonded to O within 2.65, 2.35 and 2.5 Å, and to H within 2.45, 2.2 and 2.25, and H to O within 1.3. At three sites in r²SCAN with a whole hole, a 3×3×3 mesh in place of the four k-points changed the cross-section by 1% on average, and moved the edge and peaks by at most 0.1 eV, though a faint peak can come or go. No larger cell was tried, and no second code has repeated a spectrum. Six measured peaks of crystalline β-Ga₂O₃, In₂O₃ and Mg(OH)₂ were compared with our nearest ones. On the scale that we had fixed beforehand, from the highest peaks of ZnO and MgO, r²SCAN's with a whole hole were 1.0 eV off on average, or 30% of the peaks' spacing, which misses our bar of 15%. That matched different peaks of MgO, so after seeing the spectra we set the scale here on ZnO alone. On it the miss is 0.5 eV (15%) with a whole hole in either functional, which is no fresh test. Half a hole does as well on the oxides, but gives no separate first peak in the hydroxide. The heights weren't checked, and we found no measured spectrum of a film like these or of a defect."], "members": [{"member": "cell 1, site 107, O 83 (Ga3)", "note": "Its form leaves a lasting rearrangement of the film.", "r²SCAN, whole hole": 532.64, "r²SCAN, half a hole": 532.73, "LAK, whole hole": 532.57}, {"member": "cell 1, site 108, O 160 (Ga3)", "r²SCAN, whole hole": 531.98, "r²SCAN, half a hole": 532.01, "LAK, whole hole": 531.89}, {"member": "cell 1, site 178, O 94 (Ga3)", "r²SCAN, whole hole": 531.91, "r²SCAN, half a hole": 531.89, "LAK, whole hole": 531.85}, {"member": "cell 1, site 80, O 101 (Ga3)", "note": "Its form leaves a lasting rearrangement of the film.", "r²SCAN, half a hole": 532.71, "LAK, whole hole": 532.76}, {"member": "cell 2, site 103, O 177 (Ga3)", "r²SCAN, whole hole": 533.22, "r²SCAN, half a hole": 533.27, "LAK, whole hole": 533.19}, {"r²SCAN, whole hole": 532.39, "r²SCAN, half a hole": 532.34, "LAK, whole hole": 532.34}, {"member": "cell 2, site 148, O 143 (Ga3)", "note": "Its form leaves a lasting rearrangement of the film.", "r²SCAN, whole hole": 532.93, "r²SCAN, half a hole": 533.02, "LAK, whole hole": 532.87}, {"member": "cell 2, site 154, O 111 (Ga2)", "r²SCAN, whole hole": 531.52, "r²SCAN, half a hole": 531.8, "LAK, whole hole": 531.53}, {"r²SCAN, whole hole": 532.57, "r²SCAN, half a hole": 532.46, "LAK, whole hole": 532.51}, {"member": "cell 3, site 144, O 153 (Ga3)", "note": "Its form leaves a lasting rearrangement of the film.", "r²SCAN, whole hole": 532.61, "r²SCAN, half a hole": 532.83, "LAK, whole hole": 532.54}, {"member": "cell 3, site 148, O 94 (Ga3)", "r²SCAN, half a hole": 532.82, "LAK, whole hole": 532.74}, {"member": "cell 3, site 165, O 147 (Ga2)", "r²SCAN, whole hole": 531.8, "r²SCAN, half a hole": 532.11, "LAK, whole hole": 531.82}, {"r²SCAN, whole hole": 532.13, "r²SCAN, half a hole": 531.99, "LAK, whole hole": 532.02}, {"member": "cell 4, site 168, O 162 (Ga3)", "r²SCAN, whole hole": 532.9, "r²SCAN, half a hole": 532.93, "LAK, whole hole": 532.86}, {"r²SCAN, whole hole": 532.76, "r²SCAN, half a hole": 532.73}, {"note": "Its form leaves a lasting rearrangement of the film. Its form lies over another that a wider search found at its site.", "r²SCAN, half a hole": 532.66, "LAK, whole hole": 532.73}, {"member": "cell 4, site 93, O 131 (Ga3)", "r²SCAN, whole hole": 532.98, "r²SCAN, half a hole": 532.99, "LAK, whole hole": 532.95}, {"r²SCAN, whole hole": 532.52, "r²SCAN, half a hole": 532.36, "LAK, whole hole": 532.49}, {"r²SCAN, whole hole": 533.29, "r²SCAN, half a hole": 533.25, "LAK, whole hole": 533.27}, {"member": "cell 5, site 136, O 172 (Ga3)", "note": "Its form leaves a lasting rearrangement of the film.", "LAK, whole hole": 532.65}, {"member": "cell 5, site 165, O 93 (Ga3)", "r²SCAN, whole hole": 532.05, "LAK, whole hole": 532.0}, {"member": "cell 6, site 102, O 165 (Ga3)", "r²SCAN, whole hole": 532.66}, {"r²SCAN, whole hole": 532.48, "r²SCAN, half a hole": 532.83, "LAK, whole hole": 532.37}, {"member": "cell 6, site 126, O 118 (Ga3)", "r²SCAN, whole hole": 531.99, "r²SCAN, half a hole": 532.04, "LAK, whole hole": 531.92}, {"member": "cell 6, site 144, O 143 (Ga3)", "r²SCAN, whole hole": 532.94, "r²SCAN, half a hole": 533.69, "LAK, whole hole": 532.91}, {"member": "cell 7, site 131, O 159 (Ga3)", "r²SCAN, whole hole": 533.05, "LAK, whole hole": 533.01}, {"member": "cell 7, site 166, O 136 (Ga3)", "r²SCAN, half a hole": 531.93, "LAK, whole hole": 532.0}, {"r²SCAN, whole hole": 531.99, "r²SCAN, half a hole": 531.93, "LAK, whole hole": 531.91}, {"r²SCAN, whole hole": 533.08, "r²SCAN, half a hole": 533.12, "LAK, whole hole": 533.04}, {"member": "cell 8, site 121, O 153 (Ga3)", "r²SCAN, whole hole": 532.49, "r²SCAN, half a hole": 532.59, "LAK, whole hole": 532.4}, {"member": "cell 8, site 129, O 79 (Ga3)", "r²SCAN, whole hole": 532.28}, {"member": "cell 8, site 156, O 170 (Ga3)", "r²SCAN, whole hole": 532.83, "r²SCAN, half a hole": 532.8}, {"member": "cell 8, site 83, O 159 (Ga3)", "r²SCAN, whole hole": 532.61, "LAK, whole hole": 532.56}]}, {"quantity": "the mean energy of the most changed O within 4 Å at charge 0, in eV", "methods_and_checks": ["Plane-wave PAW DFT in VASP 6.6.1, with the potentials In_d, Ga_d_GW, Zn, O and H, at 450 eV, in a periodic amorphous cell of about 72 metal atoms, made self-consistent at the one k-point (¼, ¼, ¼). Each run begins with a rough one in PBEsol, which in a charged cell gives a BRMIX warning, as it starts from neutral atoms. Every run is a single point at a structure that r²SCAN relaxed in our DFT code, in a cell that a learned potential had quenched. A defect's structure is a minimum from a search about one site. It needn't be the lowest there, nor its charge the stable one. The cell has one defect for about 100 O, and a uniform background cancels any charge. Its O are matched to the perfect film's by the least movement, which also names any vacant site, and a distance from the defect is from the nearest of that site and its H. The O K edge is the absorption of X-rays by one O's 1s electron, in the dipole approximation, as the mean of three polarisations. The cell is made self-consistent, without spin, with a whole 1s electron or half of one taken from that O and from the cell, in the meta-GGA r²SCAN or LAK. With that density held, the empty levels are found at four special k-points. A line's energy is its level, plus the cost in total energy of the whole hole in the same functional, plus one constant for each method, which puts crystalline ZnO's highest peak at 537.6 eV, the median of seven published spectra, which span 1.1 eV. Lines are Gaussians, 1 eV wide at half height, and there are no vibrations or excitations of a second electron. Everything is for 528 to 548 eV. The edge is where the cross-section first reaches 0.25 Mb, the mean energy is weighted by it, and a peak is a maximum that stands out by 3% of the highest. An initial-state shift is the depth of r²SCAN's 1s level with no hole, less the mean in the perfect cell. For that, the levels of the half of the atoms that lie furthest from the defect are aligned with the perfect cell's. The O is the hydroxyl's, or at a vacancy the one within 4 Å whose level the vacancy changes most, up or down. It's compared with the O at the same site of the perfect film. A film's spectrum would be the mean over all its O. In, Ga and Zn count as bonded to O within 2.65, 2.35 and 2.5 Å, and to H within 2.45, 2.2 and 2.25, and H to O within 1.3. At three sites in r²SCAN with a whole hole, a 3×3×3 mesh in place of the four k-points changed the cross-section by 1% on average, and moved the edge and peaks by at most 0.1 eV, though a faint peak can come or go. No larger cell was tried, and no second code has repeated a spectrum. Six measured peaks of crystalline β-Ga₂O₃, In₂O₃ and Mg(OH)₂ were compared with our nearest ones. On the scale that we had fixed beforehand, from the highest peaks of ZnO and MgO, r²SCAN's with a whole hole were 1.0 eV off on average, or 30% of the peaks' spacing, which misses our bar of 15%. That matched different peaks of MgO, so after seeing the spectra we set the scale here on ZnO alone. On it the miss is 0.5 eV (15%) with a whole hole in either functional, which is no fresh test. Half a hole does as well on the oxides, but gives no separate first peak in the hydroxide. The heights weren't checked, and we found no measured spectrum of a film like these or of a defect."], "members": [{"member": "cell 1, site 107, O 83 (Ga3)", "note": "Its form leaves a lasting rearrangement of the film.", "r²SCAN, whole hole": 538.63, "r²SCAN, half a hole": 539.12, "LAK, whole hole": 538.61}, {"member": "cell 1, site 108, O 160 (Ga3)", "r²SCAN, whole hole": 538.57, "r²SCAN, half a hole": 538.92, "LAK, whole hole": 538.5}, {"member": "cell 1, site 178, O 94 (Ga3)", "r²SCAN, half a hole": 538.69, "LAK, whole hole": 538.36}, {"member": "cell 1, site 80, O 101 (Ga3)", "note": "Its form leaves a lasting rearrangement of the film.", "r²SCAN, whole hole": 538.86, "r²SCAN, half a hole": 539.24, "LAK, whole hole": 538.84}, {"member": "cell 2, site 103, O 177 (Ga3)", "r²SCAN, whole hole": 538.75, "r²SCAN, half a hole": 539.18, "LAK, whole hole": 538.75}, {"r²SCAN, whole hole": 538.77, "r²SCAN, half a hole": 539.1, "LAK, whole hole": 538.75}, {"member": "cell 2, site 148, O 143 (Ga3)", "note": "Its form leaves a lasting rearrangement of the film.", "r²SCAN, whole hole": 539.14, "r²SCAN, half a hole": 539.58, "LAK, whole hole": 539.13}, {"member": "cell 2, site 154, O 111 (Ga2)", "r²SCAN, half a hole": 539.16, "LAK, whole hole": 538.66}, {"r²SCAN, whole hole": 538.45, "r²SCAN, half a hole": 538.72, "LAK, whole hole": 538.41}, {"member": "cell 3, site 144, O 153 (Ga3)", "note": "Its form leaves a lasting rearrangement of the film.", "r²SCAN, whole hole": 539.15, "r²SCAN, half a hole": 539.57, "LAK, whole hole": 539.15}, {"member": "cell 3, site 148, O 94 (Ga3)", "r²SCAN, whole hole": 539.08, "r²SCAN, half a hole": 539.58, "LAK, whole hole": 539.05}, {"member": "cell 3, site 165, O 147 (Ga2)", "r²SCAN, whole hole": 538.25, "r²SCAN, half a hole": 538.6, "LAK, whole hole": 538.25}, {"r²SCAN, whole hole": 538.95, "r²SCAN, half a hole": 539.21, "LAK, whole hole": 538.93}, {"member": "cell 4, site 168, O 162 (Ga3)", "r²SCAN, whole hole": 538.79, "r²SCAN, half a hole": 539.2, "LAK, whole hole": 538.75}, {"r²SCAN, half a hole": 538.81, "LAK, whole hole": 538.35}, {"note": "Its form leaves a lasting rearrangement of the film. Its form lies over another that a wider search found at its site.", "r²SCAN, whole hole": 539.21, "r²SCAN, half a hole": 539.6, "LAK, whole hole": 539.22}, {"member": "cell 4, site 93, O 131 (Ga3)", "r²SCAN, whole hole": 539.02, "r²SCAN, half a hole": 539.43}, {"r²SCAN, whole hole": 538.88, "r²SCAN, half a hole": 539.29, "LAK, whole hole": 538.88}, {"r²SCAN, whole hole": 538.5, "r²SCAN, half a hole": 538.98, "LAK, whole hole": 538.49}, {"member": "cell 5, site 136, O 172 (Ga3)", "note": "Its form leaves a lasting rearrangement of the film.", "r²SCAN, whole hole": 538.78, "r²SCAN, half a hole": 539.24, "LAK, whole hole": 538.75}, {"member": "cell 5, site 165, O 93 (Ga3)", "r²SCAN, whole hole": 538.27, "r²SCAN, half a hole": 538.61, "LAK, whole hole": 538.23}, {"member": "cell 6, site 102, O 165 (Ga3)", "r²SCAN, whole hole": 539.13, "r²SCAN, half a hole": 539.59, "LAK, whole hole": 539.11}, {"r²SCAN, whole hole": 538.4, "r²SCAN, half a hole": 538.85, "LAK, whole hole": 538.37}, {"member": "cell 6, site 126, O 118 (Ga3)", "r²SCAN, whole hole": 538.82, "r²SCAN, half a hole": 539.18, "LAK, whole hole": 538.81}, {"member": "cell 6, site 144, O 143 (Ga3)", "r²SCAN, whole hole": 539.04, "r²SCAN, half a hole": 539.59}, {"member": "cell 7, site 131, O 159 (Ga3)", "r²SCAN, whole hole": 538.98, "r²SCAN, half a hole": 539.42, "LAK, whole hole": 538.98}, {"member": "cell 7, site 166, O 136 (Ga3)", "r²SCAN, whole hole": 538.76, "r²SCAN, half a hole": 539.11, "LAK, whole hole": 538.73}, {"r²SCAN, whole hole": 538.79, "r²SCAN, half a hole": 539.14, "LAK, whole hole": 538.75}, {"r²SCAN, whole hole": 539.18, "r²SCAN, half a hole": 539.6, "LAK, whole hole": 539.14}, {"member": "cell 8, site 121, O 153 (Ga3)", "r²SCAN, whole hole": 538.87, "r²SCAN, half a hole": 539.27, "LAK, whole hole": 538.83}, {"member": "cell 8, site 129, O 79 (Ga3)", "r²SCAN, whole hole": 538.96, "r²SCAN, half a hole": 539.3, "LAK, whole hole": 538.89}, {"member": "cell 8, site 156, O 170 (Ga3)", "r²SCAN, whole hole": 538.8, "r²SCAN, half a hole": 539.18, "LAK, whole hole": 538.77}, {"member": "cell 8, site 83, O 159 (Ga3)", "r²SCAN, whole hole": 538.79, "r²SCAN, half a hole": 539.16, "LAK, whole hole": 538.76}]}, {"quantity": "the change from the perfect film in the edge of the most changed O within 4 Å at charge 0, in eV", "methods_and_checks": ["Plane-wave PAW DFT in VASP 6.6.1, with the potentials In_d, Ga_d_GW, Zn, O and H, at 450 eV, in a periodic amorphous cell of about 72 metal atoms, made self-consistent at the one k-point (¼, ¼, ¼). Each run begins with a rough one in PBEsol, which in a charged cell gives a BRMIX warning, as it starts from neutral atoms. Every run is a single point at a structure that r²SCAN relaxed in our DFT code, in a cell that a learned potential had quenched. A defect's structure is a minimum from a search about one site. It needn't be the lowest there, nor its charge the stable one. The cell has one defect for about 100 O, and a uniform background cancels any charge. Its O are matched to the perfect film's by the least movement, which also names any vacant site, and a distance from the defect is from the nearest of that site and its H. The O K edge is the absorption of X-rays by one O's 1s electron, in the dipole approximation, as the mean of three polarisations. The cell is made self-consistent, without spin, with a whole 1s electron or half of one taken from that O and from the cell, in the meta-GGA r²SCAN or LAK. With that density held, the empty levels are found at four special k-points. A line's energy is its level, plus the cost in total energy of the whole hole in the same functional, plus one constant for each method, which puts crystalline ZnO's highest peak at 537.6 eV, the median of seven published spectra, which span 1.1 eV. Lines are Gaussians, 1 eV wide at half height, and there are no vibrations or excitations of a second electron. Everything is for 528 to 548 eV. The edge is where the cross-section first reaches 0.25 Mb, the mean energy is weighted by it, and a peak is a maximum that stands out by 3% of the highest. An initial-state shift is the depth of r²SCAN's 1s level with no hole, less the mean in the perfect cell. For that, the levels of the half of the atoms that lie furthest from the defect are aligned with the perfect cell's. The O is the hydroxyl's, or at a vacancy the one within 4 Å whose level the vacancy changes most, up or down. It's compared with the O at the same site of the perfect film. A film's spectrum would be the mean over all its O. In, Ga and Zn count as bonded to O within 2.65, 2.35 and 2.5 Å, and to H within 2.45, 2.2 and 2.25, and H to O within 1.3. At three sites in r²SCAN with a whole hole, a 3×3×3 mesh in place of the four k-points changed the cross-section by 1% on average, and moved the edge and peaks by at most 0.1 eV, though a faint peak can come or go. No larger cell was tried, and no second code has repeated a spectrum. Six measured peaks of crystalline β-Ga₂O₃, In₂O₃ and Mg(OH)₂ were compared with our nearest ones. On the scale that we had fixed beforehand, from the highest peaks of ZnO and MgO, r²SCAN's with a whole hole were 1.0 eV off on average, or 30% of the peaks' spacing, which misses our bar of 15%. That matched different peaks of MgO, so after seeing the spectra we set the scale here on ZnO alone. On it the miss is 0.5 eV (15%) with a whole hole in either functional, which is no fresh test. Half a hole does as well on the oxides, but gives no separate first peak in the hydroxide. The heights weren't checked, and we found no measured spectrum of a film like these or of a defect."], "members": [{"member": "cell 1, site 107, O 83 (Ga3)", "note": "Its form leaves a lasting rearrangement of the film.", "r²SCAN, half a hole": -0.44}, {"member": "cell 1, site 108, O 160 (Ga3)", "r²SCAN, whole hole": -0.78, "r²SCAN, half a hole": -0.86, "LAK, whole hole": -0.8}, {"member": "cell 1, site 178, O 94 (Ga3)", "r²SCAN, half a hole": -0.76}, {"member": "cell 1, site 80, O 101 (Ga3)", "note": "Its form leaves a lasting rearrangement of the film.", "r²SCAN, whole hole": -0.05, "r²SCAN, half a hole": -0.19, "LAK, whole hole": -0.06}, {"member": "cell 2, site 103, O 177 (Ga3)", "r²SCAN, whole hole": 0.14, "r²SCAN, half a hole": 0.05, "LAK, whole hole": 0.14}, {"r²SCAN, whole hole": -0.09, "r²SCAN, half a hole": -0.27, "LAK, whole hole": -0.09}, {"member": "cell 2, site 148, O 143 (Ga3)", "note": "Its form leaves a lasting rearrangement of the film.", "r²SCAN, whole hole": -0.22, "r²SCAN, half a hole": -0.13, "LAK, whole hole": -0.2}, {"member": "cell 2, site 154, O 111 (Ga2)", "r²SCAN, whole hole": -1.22, "r²SCAN, half a hole": -1.01, "LAK, whole hole": -1.17}, {"r²SCAN, half a hole": -0.5}, {"member": "cell 3, site 144, O 153 (Ga3)", "note": "Its form leaves a lasting rearrangement of the film.", "LAK, whole hole": -0.54}, {"member": "cell 3, site 148, O 94 (Ga3)", "r²SCAN, half a hole": -0.62}, {"member": "cell 3, site 165, O 147 (Ga2)", "r²SCAN, whole hole": -1.04, "r²SCAN, half a hole": -0.89, "LAK, whole hole": -0.99}, {"r²SCAN, whole hole": -0.94, "r²SCAN, half a hole": -1.16, "LAK, whole hole": -0.98}, {"member": "cell 4, site 168, O 162 (Ga3)", "r²SCAN, whole hole": 0.11, "r²SCAN, half a hole": -0.04, "LAK, whole hole": 0.11}, {"r²SCAN, whole hole": -0.54, "r²SCAN, half a hole": -0.72, "LAK, whole hole": -0.55}, {"note": "Its form leaves a lasting rearrangement of the film. Its form lies over another that a wider search found at its site.", "LAK, whole hole": 0.5}, {"member": "cell 4, site 93, O 131 (Ga3)", "r²SCAN, whole hole": 0.01, "r²SCAN, half a hole": -0.09, "LAK, whole hole": -0.01}, {"r²SCAN, whole hole": -0.59, "r²SCAN, half a hole": -0.83, "LAK, whole hole": -0.57}, {"r²SCAN, whole hole": -0.47, "LAK, whole hole": -0.47}, {"member": "cell 5, site 136, O 172 (Ga3)", "note": "Its form leaves a lasting rearrangement of the film.", "r²SCAN, whole hole": -0.7, "r²SCAN, half a hole": -0.98, "LAK, whole hole": -0.75}, {"member": "cell 5, site 165, O 93 (Ga3)", "r²SCAN, whole hole": -0.63, "r²SCAN, half a hole": -0.78, "LAK, whole hole": -0.62}, {"member": "cell 6, site 102, O 165 (Ga3)", "r²SCAN, whole hole": -0.03, "r²SCAN, half a hole": 0.02, "LAK, whole hole": -0.05}, {"r²SCAN, whole hole": 0.69, "r²SCAN, half a hole": 0.74, "LAK, whole hole": 0.64}, {"member": "cell 6, site 126, O 118 (Ga3)"}, {"member": "cell 6, site 144, O 143 (Ga3)", "r²SCAN, whole hole": -0.47, "r²SCAN, half a hole": 0.16}, {"member": "cell 7, site 131, O 159 (Ga3)", "r²SCAN, whole hole": 0.01, "r²SCAN, half a hole": 0.02, "LAK, whole hole": -0.01}, {"member": "cell 7, site 166, O 136 (Ga3)", "r²SCAN, half a hole": -0.6}, {"r²SCAN, whole hole": -1.14, "r²SCAN, half a hole": -1.25, "LAK, whole hole": -1.16}, {"r²SCAN, whole hole": -0.11, "LAK, whole hole": -0.08}, {"member": "cell 8, site 121, O 153 (Ga3)", "r²SCAN, whole hole": -0.02, "r²SCAN, half a hole": 0.03, "LAK, whole hole": -0.02}, {"member": "cell 8, site 129, O 79 (Ga3)", "r²SCAN, whole hole": -0.27}, {"member": "cell 8, site 156, O 170 (Ga3)", "r²SCAN, whole hole": -0.23, "LAK, whole hole": -0.23}, {"member": "cell 8, site 83, O 159 (Ga3)", "r²SCAN, whole hole": -0.34, "r²SCAN, half a hole": -0.31, "LAK, whole hole": -0.31}]}, {"quantity": "the change from the perfect film in the mean energy of the most changed O within 4 Å at charge 0, in eV", "methods_and_checks": ["Plane-wave PAW DFT in VASP 6.6.1, with the potentials In_d, Ga_d_GW, Zn, O and H, at 450 eV, in a periodic amorphous cell of about 72 metal atoms, made self-consistent at the one k-point (¼, ¼, ¼). Each run begins with a rough one in PBEsol, which in a charged cell gives a BRMIX warning, as it starts from neutral atoms. Every run is a single point at a structure that r²SCAN relaxed in our DFT code, in a cell that a learned potential had quenched. A defect's structure is a minimum from a search about one site. It needn't be the lowest there, nor its charge the stable one. The cell has one defect for about 100 O, and a uniform background cancels any charge. Its O are matched to the perfect film's by the least movement, which also names any vacant site, and a distance from the defect is from the nearest of that site and its H. The O K edge is the absorption of X-rays by one O's 1s electron, in the dipole approximation, as the mean of three polarisations. The cell is made self-consistent, without spin, with a whole 1s electron or half of one taken from that O and from the cell, in the meta-GGA r²SCAN or LAK. With that density held, the empty levels are found at four special k-points. A line's energy is its level, plus the cost in total energy of the whole hole in the same functional, plus one constant for each method, which puts crystalline ZnO's highest peak at 537.6 eV, the median of seven published spectra, which span 1.1 eV. Lines are Gaussians, 1 eV wide at half height, and there are no vibrations or excitations of a second electron. Everything is for 528 to 548 eV. The edge is where the cross-section first reaches 0.25 Mb, the mean energy is weighted by it, and a peak is a maximum that stands out by 3% of the highest. An initial-state shift is the depth of r²SCAN's 1s level with no hole, less the mean in the perfect cell. For that, the levels of the half of the atoms that lie furthest from the defect are aligned with the perfect cell's. The O is the hydroxyl's, or at a vacancy the one within 4 Å whose level the vacancy changes most, up or down. It's compared with the O at the same site of the perfect film. A film's spectrum would be the mean over all its O. In, Ga and Zn count as bonded to O within 2.65, 2.35 and 2.5 Å, and to H within 2.45, 2.2 and 2.25, and H to O within 1.3. At three sites in r²SCAN with a whole hole, a 3×3×3 mesh in place of the four k-points changed the cross-section by 1% on average, and moved the edge and peaks by at most 0.1 eV, though a faint peak can come or go. No larger cell was tried, and no second code has repeated a spectrum. Six measured peaks of crystalline β-Ga₂O₃, In₂O₃ and Mg(OH)₂ were compared with our nearest ones. On the scale that we had fixed beforehand, from the highest peaks of ZnO and MgO, r²SCAN's with a whole hole were 1.0 eV off on average, or 30% of the peaks' spacing, which misses our bar of 15%. That matched different peaks of MgO, so after seeing the spectra we set the scale here on ZnO alone. On it the miss is 0.5 eV (15%) with a whole hole in either functional, which is no fresh test. Half a hole does as well on the oxides, but gives no separate first peak in the hydroxide. The heights weren't checked, and we found no measured spectrum of a film like these or of a defect."], "members": [{"member": "cell 1, site 107, O 83 (Ga3)", "note": "Its form leaves a lasting rearrangement of the film.", "r²SCAN, whole hole": 0.31, "r²SCAN, half a hole": 0.33, "LAK, whole hole": 0.28}, {"member": "cell 1, site 108, O 160 (Ga3)", "r²SCAN, whole hole": -0.32, "LAK, whole hole": -0.33}, {"member": "cell 1, site 178, O 94 (Ga3)", "r²SCAN, whole hole": -0.28, "LAK, whole hole": -0.28}, {"member": "cell 1, site 80, O 101 (Ga3)", "note": "Its form leaves a lasting rearrangement of the film.", "r²SCAN, whole hole": -0.25, "LAK, whole hole": -0.28}, {"member": "cell 2, site 103, O 177 (Ga3)", "r²SCAN, whole hole": -0.02, "r²SCAN, half a hole": -0.11, "LAK, whole hole": -0.01}, {"r²SCAN, whole hole": -0.22, "r²SCAN, half a hole": -0.32, "LAK, whole hole": -0.22}, {"member": "cell 2, site 148, O 143 (Ga3)", "note": "Its form leaves a lasting rearrangement of the film.", "r²SCAN, whole hole": 0.11, "r²SCAN, half a hole": 0.15, "LAK, whole hole": 0.11}, {"member": "cell 2, site 154, O 111 (Ga2)", "r²SCAN, whole hole": -0.14, "r²SCAN, half a hole": -0.12, "LAK, whole hole": -0.15}, {"r²SCAN, half a hole": -0.4, "LAK, whole hole": -0.25}, {"member": "cell 3, site 144, O 153 (Ga3)", "note": "Its form leaves a lasting rearrangement of the film.", "r²SCAN, whole hole": 0.09, "r²SCAN, half a hole": 0.0, "LAK, whole hole": 0.08}, {"member": "cell 3, site 148, O 94 (Ga3)", "r²SCAN, whole hole": 0.1, "r²SCAN, half a hole": 0.0, "LAK, whole hole": 0.1}, {"member": "cell 3, site 165, O 147 (Ga2)", "r²SCAN, half a hole": -0.61}, {"r²SCAN, whole hole": -0.21, "LAK, whole hole": -0.23}, {"member": "cell 4, site 168, O 162 (Ga3)", "r²SCAN, whole hole": -0.1, "r²SCAN, half a hole": -0.15, "LAK, whole hole": -0.1}, {"r²SCAN, whole hole": -0.01, "r²SCAN, half a hole": -0.08, "LAK, whole hole": 0.0}, {"note": "Its form leaves a lasting rearrangement of the film. Its form lies over another that a wider search found at its site.", "r²SCAN, whole hole": 0.18, "r²SCAN, half a hole": 0.16, "LAK, whole hole": 0.18}, {"member": "cell 4, site 93, O 131 (Ga3)", "r²SCAN, whole hole": -0.2, "r²SCAN, half a hole": -0.31, "LAK, whole hole": -0.22}, {"r²SCAN, whole hole": 0.02, "r²SCAN, half a hole": -0.06, "LAK, whole hole": 0.02}, {"r²SCAN, whole hole": -0.17, "r²SCAN, half a hole": -0.19, "LAK, whole hole": -0.16}, {"member": "cell 5, site 136, O 172 (Ga3)", "note": "Its form leaves a lasting rearrangement of the film.", "r²SCAN, whole hole": 0.1, "r²SCAN, half a hole": -0.04, "LAK, whole hole": 0.09}, {"member": "cell 5, site 165, O 93 (Ga3)", "r²SCAN, half a hole": -0.6}, {"member": "cell 6, site 102, O 165 (Ga3)", "r²SCAN, whole hole": -0.06, "r²SCAN, half a hole": -0.11, "LAK, whole hole": -0.06}, {"r²SCAN, whole hole": 0.19, "LAK, whole hole": 0.19}, {"member": "cell 6, site 126, O 118 (Ga3)", "r²SCAN, whole hole": -0.06, "r²SCAN, half a hole": -0.09, "LAK, whole hole": -0.06}, {"member": "cell 6, site 144, O 143 (Ga3)", "r²SCAN, whole hole": 0.14, "r²SCAN, half a hole": 0.08, "LAK, whole hole": 0.13}, {"member": "cell 7, site 131, O 159 (Ga3)", "r²SCAN, whole hole": -0.59, "LAK, whole hole": -0.59}, {"member": "cell 7, site 166, O 136 (Ga3)", "r²SCAN, whole hole": -0.06, "r²SCAN, half a hole": -0.19, "LAK, whole hole": -0.07}, {"r²SCAN, whole hole": -0.07, "r²SCAN, half a hole": -0.15, "LAK, whole hole": -0.04}, {"r²SCAN, whole hole": -0.04, "r²SCAN, half a hole": -0.14, "LAK, whole hole": -0.04}, {"member": "cell 8, site 121, O 153 (Ga3)", "r²SCAN, whole hole": -0.23, "r²SCAN, half a hole": -0.3}, {"member": "cell 8, site 129, O 79 (Ga3)", "r²SCAN, whole hole": -0.07, "r²SCAN, half a hole": -0.21, "LAK, whole hole": -0.09}, {"member": "cell 8, site 156, O 170 (Ga3)", "r²SCAN, whole hole": -0.13, "LAK, whole hole": -0.14}, {"member": "cell 8, site 83, O 159 (Ga3)", "r²SCAN, half a hole": -0.34, "LAK, whole hole": -0.22}]}]}